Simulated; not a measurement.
{"step": "Al(C2H5)3I* → Al(C2H5)2I* + C2H5*", "face": "D0₂₃-ZrAl₃(110)", "about": "Part of a network of reactions for the thermal atomic layer deposition of ZrAl3 on itself. The slab was cut from the crystal at rev-vdW-DF2's lattice (a = 4.007, c = 17.296 Å), and is 8.6 Å thick, with its lowest 57% of atoms held and Al outermost. In rev-vdW-DF2 it had the lowest surface energy of 26 endings of 5 low-index faces that aren't polar, each in its smallest cell, at chemical potentials midway between those of the film's equilibria with its two neighbouring solids. In rev-vdW-DF2's tests of this slab with Cl, CO and an adatom, a finer k-mesh than the energies' moved an energy of adsorption by up to 0.03 eV (1.9%), a wider cell (where the site was the same) by 0.01 eV (0.7%), and more held layers by 0.05 eV (3.6%), where the percentages are of those energies' mean size. The film is taken to be this form of the crystal, though it may grow in another, or be amorphous.", "method": "Plane-wave PAW DFT in our DFT code. rev-vdW-DF2 made the structures and vibrations, from starts that learned potentials proposed, and r²SCAN+rVV10, optB88-vdW and RPBE are single points on those structures. optB88-vdW is close kin to rev-vdW-DF2, so their agreement shows little, and RPBE has no dispersion, so it binds large fragments too weakly. A star marks what is adsorbed. Each fragment is alone in its cell on a clean face, where a film that grows is crowded and rough. Energies are electronic, with no zero-point energy unless they say so. The slab is Al66Zr18, with its lowest 48 atoms held, in a cell of 1.47 nm² by 30 Å, with a dipole correction. Its k-mesh is 2×2 shifted for structures and 3×3 shifted for energies, which are extrapolated from a Gaussian smearing of 0.2 eV. Each energy had a search for lower electronic states. rev-vdW-DF2's also tested for a magnet, and the other methods have spin only where it found one. Wavenumbers are with the slab held still, so by the reduced mass the stretch of a bond to one of its atoms is too low, by up to about half where that atom is much the lighter. Reactants and products are each at their lowest found, and apart, from runs that aren't among those timed here. Atoms count as bonded within 1.22 times the sum of their covalent radii plus 0.1 Å, and hollows of different stacking aren't told apart.", "search": "The learned potential PET-MAD began 18 scans and 40 guesses with the bonds half made, and refined the lowest, which it also tried at 24 other places. Another learned potential climbed from 32 copies of the lowest tops. DFT tried 3 of the lowest paths, and a lower one may exist. Moves between sites and conformers are taken to be faster than the step. One calculator jumped between all these structures, which is the likely cause of any warning on its trajectory's energy.", "known_errors": ["Against 15 barriers of small molecules on Ru, Rh, Ir and NiAl, derived from measurements (three are those of functionals that match molecular beams, one of them RPBE), the mean absolute error was 0.41 eV (46% of the mean size) in rev-vdW-DF2, 0.50 (55%) in r²SCAN+rVV10, 0.35 (39%) in optB88-vdW and 0.16 (18%) in RPBE. On average rev-vdW-DF2 put the 7 from the gas 0.56 eV (77%) too low, the 5 splittings on the surface 0.29 eV (31%) too low and the 3 recombinations 0.28 eV (22%) too high. In rev-vdW-DF2, 29 differences between them of over 0.2 eV (0.87 on average) were 58% off, and 86% had the right sign. So rev-vdW-DF2 missed our pass mark (0.2 eV and 25%, with differences under 50% off and 85% right in sign). RPBE met it. Trends between faces are barely tested. No measured case had a halogen, a precursor or a large ligand, or was on Mo or a silicide.", "In all 26 whole reactions that were checked against tabulated enthalpies (of metal halides, carbonyls and RuO₄), all four methods put the way from the gaseous precursor to the film too far uphill, by a mean 1.6 to 1.9 eV a molecule (47% to 57% of the mean size). Their spread doesn't show this error, and how it's shared among the steps is unknown.", "A random 162 steps were searched again on PET-MAD alone, about three times as hard and from another seed. In rev-vdW-DF2 its top was over 0.1 eV lower (about 14% of a typical barrier) in 24, and that much higher in 11. Only 10 of the lower ones were converged saddles that lead to the products, and those were at most 0.5 eV lower.", "As a test of the program alone, VASP made r²SCAN+rVV10 single points on the same structures for 1099 steps of smaller fragments without spin. Its barriers differed from our DFT code's by a mean 0.004 eV (0.6% of their mean size), and by at most 0.03."], "outcome": "The top is a saddle that was converged on DFT's forces, with a negative curvature along its mode. DFT relaxations from its two sides gave the structures before and after it. Those could stop at 0.05 eV/Å, so either may be a shelf and no true minimum.", "top_above_the_reactants_eV": {"rev-vdW-DF2": 0.42, "r²SCAN+rVV10": 0.44, "optB88-vdW": 0.41, "RPBE": 0.42, "range": "0.03 eV, 7% of their mean size (0.03 eV without RPBE)"}, "rates": {"about": "By transition-state theory, at kT/h over the highest in free energy of the top and the two sides, with no tunnelling, diffusion or count of equivalent paths. Where two fragments meet, a constant is per site, and is to be multiplied by both coverages. The adsorbate's atoms vibrate harmonically on a rigid slab, with imaginary modes and those under 50 cm⁻¹ raised to that, which understates the entropy of what is loosely bound.", "°C": [200, 300, 400], "forward": {"rev-vdW-DF2_zero_point_change_to_the_top_eV": 0.02, "rev-vdW-DF2_prefactor_over_the_top_at_300_°C_per_s": "1.1e+12", "log10_rate_constant_per_s": {"rev-vdW-DF2": [7.3, 8.1, 8.7], "r²SCAN+rVV10": [7.1, 8.0, 8.6], "optB88-vdW": [7.4, 8.2, 8.8], "RPBE": [7.3, 8.1, 8.7], "range": [0.3, 0.2, 0.2], "range_without_RPBE": [0.3, 0.2, 0.2]}}}, "in_rev-vdW-DF2": {"apart": {"Al(C2H5)3I*": "I to 2 Al", "C2H5*": "C to 1 Al"}, "along_the_path": {"before": {"eV_against_the_top_on_the_structures_mesh": -0.17, "parting_Al1–C16_Å": 2.47, "bonded": "C to 1 Al; I to 1 Al"}, "top": {"eV_against_the_top_on_the_structures_mesh": 0.0, "parting_Al1–C16_Å": 3.18, "bonded": "C to 1 Al; I to 1 Al"}, "after": {"eV_against_the_top_on_the_structures_mesh": -0.53, "parting_Al1–C16_Å": 4.58, "bonded": "Al to 2 Al; C to 1 Al; I to 1 Al"}}, "at_the_top": {"bonds_to_the_slab_Å": {"C16–Al(s)": [2.03], "I23–Al(s)": [2.93]}, "own_bonds_Å": {"Al1–C2": 1.97, "C2–C5": 1.54, "Al1–C9": 1.97, "C9–C12": 1.53, "C16–C19": 1.53, "Al1–I23": 2.65}, "bader_charge_e": -0.82, "bader_charges_e": {"Al1": 2.08, "C2": -0.68, "C5": 0.04, "C9": -0.69, "C12": 0.03, "C16": -0.59, "C19": 0.03, "I23": -0.74}, "work_function_eV": {"clean": 4.21, "with_it": 3.89}, "largest_move_of_a_slab_atom_Å": 0.21, "wavenumbers_cm-1": "30i 18 26 29 43 54 66 73 84 88 95 109 129 131 205 209 212 228 233 256 295 439 513 591 607 623 645 861 895 900 903 936 937 987 988 995 1097 1169 1175 1194 1213 1214 1351 1362 1364 1371 1388 1391 1426 1436 1440 1447 1449 1457 2739 2898 2903 2904 2915 2928 2936 2944 2945 2953 2968 2971 2983 2985 2995", "structure_Å": "Al1 0.00 0.00 3.53; C2 1.35 -0.35 4.92; H3 1.77 0.63 5.22; H4 0.80 -0.72 5.80; C5 2.47 -1.33 4.56; H6 3.06 -0.97 3.69; H7 3.18 -1.46 5.39; H8 2.08 -2.32 4.29; C9 -1.22 1.52 3.24; H10 -0.93 2.02 2.30; H11 -1.00 2.24 4.05; C12 -2.71 1.17 3.21; H13 -3.05 0.70 4.14; H14 -3.34 2.07 3.05; H15 -2.95 0.47 2.39; C16 2.31 1.75 2.23; H17 1.92 0.72 2.40; H18 1.55 2.46 2.62; C19 3.64 1.92 2.95; H20 4.40 1.22 2.56; H21 3.57 1.75 4.04; H22 4.04 2.94 2.81; I23 -1.03 -2.35 2.87; Al(s) 2.25 1.81 0.21; Al(s) -1.73 -2.26 0.02"}}, "notes": ["Al(C2H5)2I* has no energy, as it relaxed to Al(C2H5)* + C2H5* + I*."], "run_times": ["a search for a fragment's poses with the learned potential PET-MAD (107 atoms): 1,694 s on 16 vCPUs (Intel Xeon).", "a search for a step's saddles with the learned potential PET-MAD (107 atoms): 1,754 s on 16 vCPUs (AMD EPYC).", "rev-vdW-DF2 search for a saddle and its ends in our DFT code, with the learned potential PET-MAD choosing the steps, 2 runs (107 atoms): 399 to 1,636 s each on 16 vCPUs (Intel Xeon).", "rev-vdW-DF2 relaxation of a slab in our DFT code (84 atoms): 34 s on 16 vCPUs (Intel Xeon).", "rev-vdW-DF2 single point on a slab in our DFT code, with a search for lower electronic states, 3 runs (84 to 107 atoms): 39 to 377 s each on 16 vCPUs (AMD EPYC, Intel Xeon).", "r²SCAN+rVV10 single point on a slab in our DFT code, with a search for lower electronic states, 2 runs (84 to 107 atoms): 150 to 402 s each on 16 vCPUs (AMD EPYC, Intel Xeon).", "optB88-vdW single point on a slab in our DFT code, with a search for lower electronic states, 2 runs (84 to 107 atoms): 39 to 82 s each on 16 vCPUs (AMD EPYC, Intel Xeon).", "RPBE single point on a slab in our DFT code, with a search for lower electronic states, 2 runs (84 to 107 atoms): 52 to 142 s each on 16 vCPUs (AMD EPYC, Intel Xeon).", "searches for saddles and their ends with a learned potential, and not DFT (107 atoms): 9 s on one shared H100.", "rev-vdW-DF2 force constants of an adsorbate by finite differences in our DFT code, 4 runs (107 atoms): 601 to 1,217 s each on 16 vCPUs (AMD EPYC, Intel Xeon)."]}